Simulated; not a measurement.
{"formula": "LaBr2F", "space_group": "R3m", "property": "spin–orbit splittings at the band edges", "method": {"name": "r²SCAN with spin–orbit coupling", "program": "dft", "known_error": "In our tests on 11 semiconductors with no atom heavier than tellurium, r²SCAN's split-off energies were typically 5% under the measured ones (in Carrier and Wei, arXiv:cond-mat/0403409), while its gaps are usually too narrow, and its spin splittings have had only one test against measurement (Sakano et al., arXiv:1205.3005)."}, "notes": ["The bands, and so the gap, were made self-consistent with spin–orbit coupling, with no atom moved.", "Coordinates of k are in the reciprocal axes of the conventional cell.", "The remaining notes are on the crystal's structure and ground state.", "The gap of a halide in r²SCAN+rVV10 is typically 25 to 35% too narrow, by our tests."], "structure": {"cell": {"a": 4.203, "c": 21.001}, "sites": [["La", "3a", 0, 0, 0], ["Br", "3a", 0, 0, 0.2398], ["Br", "3a", 0, 0, 0.4268], ["F", "3a", 0, 0, 0.6666]], "relaxed_in": "r²SCAN+rVV10", "starting_structure": "a calculated one from the Alexandria database"}, "values": {"r²SCAN_gap_without_the_coupling_eV": 4.09, "r²SCAN_gap_with_the_coupling_eV": 3.95, "valence_top_at": "Γ", "conduction_bottom_at": "near k = (0.25, 0.28, 1.47)", "valence_split_off_energy_eV": 0.55, "valence_spin_splitting_meV": 0, "valence_spin_splitting_coefficient_α_eV_Å": "under 0.05", "conduction_spin_splitting_meV": 92}, "ground_state": {"method": "r²SCAN+rVV10", "program": "dft", "energy_above_hull_meV_per_atom": 3, "magnetic_order": "none"}, "notes_on_the_results": {"notes": ["Without the coupling, the valence edge at Γ has three levels within 273 meV. With it, the second pair of levels there lies 208 meV lower than the first, and the third 687 meV lower. That fits one threefold level which the crystal field has split, with a split-off energy of 545 meV, though the levels' orbitals weren't examined.", "Without the coupling, the conduction edge isn't a threefold level that lies clear of the other bands, so it gets no split-off energy.", "Spins at the valence edge: the band's two branches lie within 1 meV of each other. Near Γ they have no splitting that is linear in k, or one with a coefficient under 0.05 eV Å. The fit gives about 0.010, which is too small to be resolved here.", "Spins at the conduction edge: the next level's spin isn't opposed to the edge's. The edge and the nearest level with an opposed spin lie 92 meV apart, with their spins along [0 0 1]. The edge is a valley away from the k-points at which time reversal makes them meet, so it has no linear coefficient. Of such points the band comes nearest to the edge at the zone-boundary point k = (0, 0.5, 1), 17 meV higher, near which its branches part by 2αk, with α of 0.16 eV Å along [1 0 0] and next to nothing across it.", "The remaining notes are on the crystal's structure and ground state.", "The crystal's relaxation began in space group Cm with 4 atoms in the primitive cell, and ended within 0.03 Å of the higher symmetry of space group R3m."]}, "run_times": {"this_property": ["r²SCAN single point, 2 runs (4 atoms): 9 s (96 k-points) and 19 s (375 k-points) on 4 vCPUs (Intel Xeon).", "r²SCAN single point with band energies, 2 runs (4 atoms, 96 k-points): 6 s (bands at 21 k-points) and 21 s (bands at 161 k-points) on 4 vCPUs (Intel Xeon).", "r²SCAN+SOC single point with band energies (4 atoms, 96 k-points, with a search for the band edges over many further k-points): 5 s on 16 vCPUs (AMD EPYC).", "Together these used 5.0 vCPU-minutes."]}}